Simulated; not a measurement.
{"formula": "LaMgZnGa2", "space_group": "I-4m2", "property": "relaxed structure and formation energy", "method": {"name": "r²SCAN", "program": "dft", "known_error": "On alloys and other crystals with few anions or none in our tests, it missed measured formation enthalpies by 0.05 eV per atom and volumes by 1.5% on average. Its competing phases and elements may have used any of our builds. Put on one zero, their energies agreed within 0.13 meV per atom in nine of ten, but about one magnetic run in fifty ended in another state."}, "notes": ["A learned potential took the relaxation's first steps, and DFT finished it. No distortion of lower symmetry was looked for, except any that an order of spins or orbitals brings, so the crystal may be unstable against one.", "The hull is built from a list of measured and predicted phases of these elements, in the same method. Most of those were relaxed by a learned potential and then loosely by DFT, which in a few left the potential's cell as it was.", "The states at the Fermi level are averaged over about 0.1 eV.", "Our list of phases has no other structure of this formula, so none was compared."], "structure": {"cell": {"a": 4.334, "c": 11.191}, "sites": [["La", "2a", 0, 0, 0], ["Mg", "2c", 0, 0.5, 0.25], ["Zn", "2d", 0, 0.5, 0.75], ["Ga", "4e", 0, 0, 0.3889]], "relaxed_in": "r²SCAN", "before_relaxation": {"source": "a calculated one from the Alexandria database", "space_group": "I-4m2", "cell": {"a": 4.349, "c": 11.3}, "sites": [["La", "2a", 0, 0, 0], ["Mg", "2c", 0, 0.5, 0.25], ["Zn", "2d", 0, 0.5, 0.75], ["Ga", "4e", 0, 0, 0.3892]]}}, "values": {"formation_energy_eV_per_atom": -0.549, "energy_above_hull_meV_per_atom": 7, "cohesive_energy_eV_per_atom": 3.11, "band_gap_eV": 0.0, "states_at_fermi_level_per_eV_per_atom": 0.28, "unenhanced_sommerfeld_coefficient_mJ_per_K2_per_mol_of_atoms": 0.66, "density_g_per_cm3": 5.81, "volume_Å3_per_atom": 21.02, "magnetic_order": "none", "dimensions_of_bonding": 3, "is_polar": false, "nearest_neighbours_Å": {"Ga–Ga": 2.49, "Mg–Ga": 2.67, "Zn–Ga": 2.67, "La–Ga": 3.31}, "neighbours": {"La": "8 Ga at 3.31 Å, 4 Mg at 3.54 Å and 4 Zn at 3.54 Å", "Mg": "4 Ga at 2.67 Å, 4 Zn at 3.06 Å and 4 La at 3.54 Å [distorted cuboctahedron]", "Zn": "4 Ga at 2.67 Å, 4 Mg at 3.06 Å and 4 La at 3.54 Å [distorted cuboctahedron]", "Ga": "1 Ga at 2.49 Å, 2 Mg at 2.67 Å, 2 Zn at 2.67 Å and 4 La at 3.31 Å"}, "lowest_mixture_of_other_formulas": [{"formula": "LaMg2Ga2", "space_group": "I4/mmm", "share_of_atoms": 0.5, "formation_energy_eV_per_atom": -0.523, "structure_is_from": "OQMD"}, {"formula": "LaZn2Ga2", "space_group": "I4/mmm", "share_of_atoms": 0.5, "formation_energy_eV_per_atom": -0.59, "structure_is_from": "Alexandria"}], "energy_above_that_mixture_meV_per_atom": 7}, "notes_on_the_results": {"notes": ["The formation energy is relative to double hcp La, hcp Mg, hcp Zn and α-Ga.", "No lower state came from starting with parallel or opposed spins."]}, "run_times": {"relaxation_and_ground_state": ["The learned potential PET-MAD, first guess at the structure, which DFT may not use (5 atoms): 15 s on 4 vCPUs (AMD EPYC).", "r²SCAN single point, 8 runs: from 7 s (5 atoms, 288 k-points, light settings) to 19 s (10 atoms, 144 k-points, spin-polarised, light settings) on 4 vCPUs (AMD EPYC), summing to 1.7 min.", "r²SCAN single point (10 atoms, 144 k-points, spin-polarised, light settings): 10 s on 16 vCPUs (AMD EPYC).", "r²SCAN relaxation, 2 runs (5 atoms): 15 s (864 k-points, 3 steps) and 20 s (400 k-points, 5 steps) on 4 vCPUs (AMD EPYC).", "r²SCAN single point with band energies (5 atoms, 512 k-points, bands at 184 k-points): 19 s on 4 vCPUs (AMD EPYC).", "Together these used 14 vCPU-minutes."]}}